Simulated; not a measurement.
{"formula": "SrVF6", "space_group": "P-1", "property": "relaxed structure and formation energy", "method": {"name": "r²SCAN+U (U = 1 eV on V)", "program": "dft", "known_error": "On oxides and halides with a U in our tests, it missed measured formation enthalpies by 0.03 eV per atom and volumes by 1% on average. Its competing phases and elements may have used any of our builds. Put on one zero, their energies agreed within 0.13 meV per atom in nine of ten, but about one magnetic run in fifty ended in another state."}, "notes": ["A learned potential took the relaxation's first steps, and DFT finished it. No distortion of lower symmetry was looked for, except any that an order of spins or orbitals brings, so the crystal may be unstable against one.", "The hull is built from a list of measured and predicted phases of these elements, in the same method. Most of those were relaxed by a learned potential and then loosely by DFT, which in a few left the potential's cell as it was.", "The energies of the metals with a U, and of O₂, F₂ and Cl₂, each have a shift that is fitted to measured formation enthalpies.", "In our tests on fluorides of Cr and Co, the method favoured the metal's higher valence by about 0.2 eV per metal atom, which bears on the energy above the hull.", "A label such as F1 counts that element's sites, in the structure's order.", "The formation energy is relative to fcc Sr (ferromagnetic in r²SCAN, unlike the real metal; the moments lower that metal by about 8 meV per Sr atom), V's fitted energy and F₂'s fitted energy.", "In our tests on five chlorides and bromides, the gap in r²SCAN with a U was up to 1.5 eV too narrow. We have tested no fluoride, whose gap may be several eV too narrow.", "r²SCAN+U can choose the wrong magnetic order, or give one to a crystal that really has none.", "A U can give moments to a compound with one d electron that really has none, as it does the metal SrVO₃, and VO₂, whose ions really pair.", "With a U, an order of the d orbitals can distort a crystal far more than it really does."], "caution": "Some of these results are doubtful; see the notes after them.", "structure": {"cell": {"a": 4.626, "b": 4.646, "c": 4.819, "alpha": 98.12, "beta": 98.09, "gamma": 98.47}, "sites": [["Sr", "1a", 0, 0, 0], ["V", "1h", 0.5, 0.5, 0.5], ["F", "2i", 0.1886, 0.2582, 0.5767], ["F", "2i", 0.2504, 0.5716, 0.1878], ["F", "2i", 0.4251, 0.8165, 0.747]], "relaxed_in": "r²SCAN+U (U = 1 eV on V)", "before_relaxation": {"source": "a calculated one from the Open Quantum Materials Database", "space_group": "Fm-3m", "cell": {"a": 8.316}, "sites": [["Sr", "4a", 0, 0, 0], ["V", "4b", 0.5, 0.5, 0.5], ["F", "24e", 0.2793, 0, 0]]}}, "values": {"formation_energy_eV_per_atom": -3.523, "energy_above_hull_meV_per_atom": 0, "band_gap_eV": 1.36, "gap_is_direct": false, "least_direct_gap_eV": 1.42, "density_g_per_cm3": 4.19, "volume_Å3_per_atom": 12.5, "magnetic_order": "ferromagnetic", "kind_of_order_is_decided_in_this_method": false, "net_moment_μB_per_formula_unit": 1.0, "dimensions_of_bonding": 3, "is_polar": false, "nearest_neighbours_Å": {"V–F": 1.81, "Sr–F": 2.64}, "neighbours": {"Sr": "12 F at 2.64 to 2.83 Å [distorted SrF₁₂ cuboctahedron]", "V": "6 F (2 at 1.81 and 4 at 1.86 Å) [VF₆ octahedron, angles 86 to 94°]", "F1": "1 V at 1.81 Å and 2 Sr at 2.69 and 2.83 Å", "F2": "1 V at 1.86 Å and 2 Sr at 2.65 and 2.71 Å", "F3": "1 V at 1.86 Å and 2 Sr at 2.64 and 2.72 Å"}, "shortest_distances_of_other_pairs_Å": {"Sr–V": 3.44}, "lowest_mixture_of_other_formulas": [{"formula": "Sr2VF7", "space_group": "P2_1/c", "share_of_atoms": 0.5, "formation_energy_eV_per_atom": -3.856, "structure_is_by_analogy": true}, {"formula": "SrV2F12", "space_group": "P-1", "share_of_atoms": 0.375, "formation_energy_eV_per_atom": -3.122, "structure_is_by_analogy": true}, {"formula": "VF4", "space_group": "P2_1/c", "share_of_atoms": 0.125, "formation_energy_eV_per_atom": -2.985}], "energy_above_that_mixture_meV_per_atom": -51}, "notes_on_the_results": {"notes": ["The lowest orders that were compared lie within 1 meV per magnetic atom of each other, so in this method the crystal would order only below about 10 K, if at all, unless other pairs of spins couple more strongly.", "The crystal's relaxation moved far from the starting structure.", "The crystal's relaxation began in space group Fm-3m with 8 atoms in the primitive cell, and didn't keep that symmetry.", "Through its 12 F, Sr shares faces with 2 V, edges with 6 Sr, and corners with 6 V. Through its 6 F, V shares faces with 2 Sr, and corners with 6 Sr.", "Another structure of this formula, one built by analogy with a form of SrCrF₆, in space group R-3m, lies 3 meV per atom above the crystal, which counts as a tie, and has nearly the same volume.", "The magnetic order is undecided, since the lowest states are too close to rank with confidence.", "The gap depends on the order: in r²SCAN+U and on the same k-points, another state, with opposed spins and no net moment, has a gap that is 0.11 eV wider.", "Occupations of the d shells' natural orbitals, out of 1 for each spin, with U = 1 eV on V: V, majority 0.99, 0.31, 0.27, 0.19 × 2 and minority 0.27, 0.26, 0.16 × 2, 0.12.", "The electrons with a U may settle in several states, and this is the lowest that a search found in this cell. The orbitals with a U have less symmetry than the starting structure, and the atoms were free to follow.", "The band gap is indirect, from the zone-boundary point k = (0, 0.5, 0) to the zone-boundary point k = (0.5, −0.5, 0). Both edges of the gap belong to the majority spin. The least direct gap within one spin lies at the zone-boundary point k = (0.5, −0.5, 0). Here k is in the reciprocal axes of the conventional cell."]}, "run_times": {"relaxation_and_ground_state": ["The learned potential PET-OMat, first guess at the structure, which DFT may not use (8 atoms): 7 s on 4 vCPUs (Intel Xeon).", "r²SCAN+U single point, 4 runs (spin-polarised): from 7 s (8 atoms, 5×5×5 k-mesh, light settings) to 12 s (16 atoms, 64 k-points, light settings) on 4 vCPUs (AMD EPYC), summing to 36 s.", "r²SCAN+U search for the lowest filling of the orbitals, 3 runs (8 atoms, spin-polarised, light settings): from 9 s (36 k-points) to 89 s (16 k-points) on 4 vCPUs (AMD EPYC), summing to 2.5 min.", "r²SCAN+U single point, 17 runs: from 7 s (8 atoms, 64 k-points, light settings) to 18 s (16 atoms, 32 k-points, spin-polarised, light settings) on 4 vCPUs (AMD EPYC), summing to 3.4 min.", "r²SCAN+U single point (16 atoms, 210 k-points, spin-polarised): 19 s on 16 vCPUs (AMD EPYC).", "r²SCAN+U relaxation, 2 runs (8 atoms, 4×4×4 k-mesh, spin-polarised): 13 s (3 steps) and 19 s (7 steps) on 4 vCPUs (AMD EPYC).", "r²SCAN+U relaxation, 2 runs (8 atoms, spin-polarised): 20 s (96 k-points, 10 steps) and 25 s (420 k-points, 6 steps) on 16 vCPUs (AMD EPYC).", "r²SCAN+U relaxation, unconverged (8 atoms, 4×4×4 k-mesh, spin-polarised, 30 steps): 3.1 min on 4 vCPUs (AMD EPYC).", "r²SCAN+U single point with band energies, 3 runs (8 atoms, 420 k-points, spin-polarised): from 15 s (bands at 67 k-points) to 19 s (bands at 344 k-points) on 16 vCPUs (AMD EPYC), summing to 50 s.", "Together these used 71 vCPU-minutes."]}}